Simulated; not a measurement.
{"formula": "ScPd6In8", "space_group": "R-3", "property": "optical response and colour of a metal", "method": {"name": "r²SCAN", "program": "dft", "known_error": "In our tests on 21 metals, its reflectance near 633 nm missed the measured one by 4 percentage points in the median, but by 19 to 28 in copper, TiN and AuAl₂, and in an earlier test by 38 in VN."}, "notes": ["The spectrum is that of independent particles, without local fields or spin–orbit coupling. The free electrons' damping isn't calculated, but taken as 0.1 eV. The transitions between bands are smeared by 0.1 eV, and their lifetimes, which would smooth peaks and dips, are left out.", "A reflectance is a flat surface's at normal incidence, and the colour is that of its mirror reflection in daylight. They and ε are means over polarisations. The film is free-standing and has that mean ε, and the sunlight is AM1.5G. The sphere is far smaller than the wavelength, and a value for a range is a mean over photon energy.", "The lowest plasmon is taken as the first energy at which ε₁ rises through zero with an ε₂ under 2, or under 5 if that zero is sharp. The strongest peak of energy loss can lie far higher. Over 8 eV ε₁ often grazes zero, so the plasmon can be many eV wide, and another zero could have counted. Its energy hasn't been tested against measurement."], "structure": {"cell": {"a": 7.914, "c": 16.581}, "sites": [["Sc", "3a", 0, 0, 0], ["Pd", "18f", 0.0001, 0.3324, 0.9506], ["In", "6c", 0, 0, 0.3328], ["In", "18f", 0.0028, 0.327, 0.1187]], "relaxed_in": "r²SCAN", "starting_structure": "a calculated one from the Alexandria database"}, "values": {"unscreened_plasma_energy_of_free_electrons_eV": 4.12, "polarisation_of_plasmon_and_onset": "none, as they are those of the mean ε", "lowest_plasmon_eV": 12.1, "interband_onset_eV": null, "reflectance_percent": {"450 nm": 62, "550 nm": 59, "633 nm": 55, "650 nm": 54}, "permittivity_at_633_nm": {"ε1": 3.5, "ε2": 24}, "interband_ε2": {"0.5 eV": 70, "0.75 eV": 35, "1 eV": 23, "1.25 eV": 18, "1.5 eV": 20, "2 eV": 24, "3 eV": 12, "5 eV": 6.6}, "colour_CIELAB": {"L*": 81, "a*": -2, "b*": -3, "C*": 4}, "sunlight_absorbed_by_an_opaque_piece_percent": 40, "daylight_through_a_10_nm_film_percent": 17, "width_of_hyperbolic_range_eV": 0.0, "absorption_of_a_small_sphere_in_water_um2_per_um3": {"400 to 700 nm": 14, "700 to 1350 nm": 6.4}, "mean_interband_ε2_from_800_to_2500_nm": 29}, "ground_state": {"method": "r²SCAN", "program": "dft", "energy_above_hull_meV_per_atom": 5, "magnetic_order": "none"}, "notes_on_the_results": {"notes": ["The mean ε₁ first rises through zero at 1.34 eV, but with an ε₂ of 19 that is too damped to count as a plasmon. The lowest zero that is sharp, or has little loss, is the plasmon at 12.10 eV.", "Up to 8 eV, the mean ε₂ of the transitions between bands has a local peak of 25 at 2.2 eV. It is already over 1 at 0.3 eV, the lowest energy that is looked at, so no onset is given. A clear window, in which it stays under 1 just above the plasmon, is looked for only where the plasmon lies under 5 eV.", "At 633 nm, depending on the polarisation, it reflects 56% across c and 52% along c, a contrast of 4 points.", "The absorption of a small sphere of it in water has no strong, clear peak between 0.5 and 5 eV, but rises to 72 μm² per μm³ by 5 eV. The sphere's plasmon needs ε₁ near −3.5 and a small ε₂.", "From 2.07 eV to 2.29 eV, ε₁ is negative for one polarisation and positive for another, and that is the widest of several such stretches. But to count as hyperbolic it has to be larger in size than ε₂ in both, and no such range is 0.05 eV wide. Within that stretch it comes nearest at 2.23 eV, where ε is −2.7 + 23i across c and 3.4 + 30i along c."]}, "run_times": {"this_property": ["r²SCAN single point with independent-particle optics (15 atoms, 6×6×6 k-mesh, 234 bands, k·p interpolation between the k-points): 78 s on 16 vCPUs (AMD EPYC)."]}}